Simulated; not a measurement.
{"formula": "TaVW6", "space_group": "Cmmm", "property": "relaxed structure and formation energy", "method": {"name": "r²SCAN", "program": "dft", "known_error": "On alloys and other crystals with few anions or none in our tests, it missed measured formation enthalpies by 0.05 eV per atom and volumes by 1.5% on average. Its competing phases and elements may have used any of our builds. Put on one zero, their energies agreed within 0.13 meV per atom in nine of ten, but about one magnetic run in fifty ended in another state."}, "notes": ["A learned potential took the relaxation's first steps, and DFT finished it. No distortion of lower symmetry was looked for, except any that an order of spins or orbitals brings, so the crystal may be unstable against one.", "The values with spin–orbit coupling rest on a further run, with no atom moved. All the others leave it out.", "The hull is built from a list of measured and predicted phases of these elements, in the same method. Most of those were relaxed by a learned potential and then loosely by DFT, which in a few left the potential's cell as it was.", "In our tests the cohesive energies of 22 transition metals missed by 0.4 eV per atom on average, and a compound carries its elements' errors in proportion.", "The states at the Fermi level are averaged over about 0.1 eV.", "A label such as W1 counts that element's sites, in the structure's order.", "The formation energy is relative to bcc Ta, bcc V and bcc W."], "caution": "Some of these results are doubtful; see the notes after them.", "structure": {"cell": {"a": 6.314, "b": 8.951, "c": 4.467}, "sites": [["Ta", "2a", 0, 0, 0], ["V", "2b", 0.5, 0, 0], ["W", "4e", 0.25, 0.25, 0], ["W", "4h", 0.2553, 0, 0.5], ["W", "4j", 0, 0.2504, 0.5]], "relaxed_in": "r²SCAN", "before_relaxation": {"source": "a calculated one from the Alexandria database", "space_group": "Cmmm", "cell": {"a": 6.35, "b": 8.98, "c": 4.497}, "sites": [["Ta", "2a", 0, 0, 0], ["V", "2b", 0.5, 0, 0], ["W", "4e", 0.25, 0.25, 0], ["W", "4h", 0.2555, 0, 0.5], ["W", "4j", 0, 0.2505, 0.5]]}}, "values": {"formation_energy_eV_per_atom": -0.074, "energy_above_hull_meV_per_atom": 22, "cohesive_energy_eV_per_atom": 7.63, "band_gap_eV": 0.0, "states_at_fermi_level_per_eV_per_atom": 0.35, "unenhanced_sommerfeld_coefficient_mJ_per_K2_per_mol_of_atoms": 0.81, "density_g_per_cm3": 17.56, "volume_Å3_per_atom": 15.78, "magnetic_order": "none", "formation_energy_with_spin_orbit_eV_per_atom": -0.067, "band_gap_with_spin_orbit_eV": 0.0, "states_at_fermi_level_with_spin_orbit_per_eV_per_atom": 0.33, "dimensions_of_bonding": 3, "is_polar": false, "nearest_neighbours_Å": {"V–W": 2.72, "W–W": 2.72, "Ta–W": 2.74}, "neighbours": {"Ta": "12 W (4 at 2.74, 4 at 2.75 and 4 at 3.16 Å) and 2 V at 3.16 Å", "V": "12 W (4 at 2.72, 4 at 2.74 and 4 at 3.16 Å) and 2 Ta at 3.16 Å", "W1": "10 W (4 at 2.74 and 6 at 3.16 Å), 2 Ta at 2.74 Å and 2 V at 2.74 Å", "W2": "2 V at 2.72 Å, 10 W at 2.72 to 3.22 Å and 2 Ta at 2.75 Å", "W3": "10 W (8 at 2.72 to 2.76 and 2 at 3.16 Å), 2 V at 3.16 Å and 2 Ta at 3.16 Å"}, "lowest_mixture_of_other_formulas": [{"formula": "V2W7", "space_group": "P-3m1", "share_of_atoms": 0.562, "formation_energy_eV_per_atom": -0.087, "structure_is_by_analogy": true}, {"formula": "TaW2", "space_group": "I4/mmm", "share_of_atoms": 0.312, "formation_energy_eV_per_atom": -0.119, "structure_is_from": "OQMD"}, {"formula": "TaW5", "space_group": "Cmmm", "share_of_atoms": 0.125, "formation_energy_eV_per_atom": -0.076, "structure_is_from": "Alexandria"}], "energy_above_that_mixture_meV_per_atom": 22}, "notes_on_the_results": {"notes": ["Another structure of this formula, one from OQMD in space group P4/mmm, lies 8 meV per atom below the crystal. That structure has a formation energy of −0.082 eV per atom and 15.8 Å³ per atom, and is listed with 8 atoms in its primitive cell. On its own mesh of k-points, that structure's gap is zero in r²SCAN.", "No lower state came from starting with parallel or opposed spins."]}, "run_times": {"relaxation_and_ground_state": ["The learned potential PET-OMat, first guess at the structure, which DFT may not use (8 atoms): 8 s on 4 vCPUs (Intel Xeon).", "r²SCAN single point, 8 runs (8 atoms): from 11 s (240 k-points, light settings) to 26 s (672 k-points) on 4 vCPUs (Intel Xeon), summing to 2.2 min.", "r²SCAN single point, 5 runs (16 atoms, spin-polarised, light settings): from 11 s to 38 s (both of those: 128 k-points) on 16 vCPUs (Intel Xeon), summing to 97 s.", "r²SCAN relaxation (8 atoms, 288 k-points, 5 steps): 4 s on 16 vCPUs (AMD EPYC).", "r²SCAN single point with band energies (8 atoms, 441 k-points, bands at 283 k-points): 11 s on 16 vCPUs (Intel Xeon).", "r²SCAN single point with density of states (8 atoms, 216 k-points, 1,728-point k-mesh for the density of states): 9 s on 16 vCPUs (Intel Xeon).", "r²SCAN+SOC single point with density of states (8 atoms, 216 k-points, 1,728-point k-mesh for the density of states): 19 s on 16 vCPUs (AMD EPYC).", "Together these used 47 vCPU-minutes."]}}